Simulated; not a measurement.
{"formula": "YAg2InO4", "space_group": "P-3m1", "property": "lattice thermal conductivity", "of": {"temperature_K": 300}, "method": {"name": "the phonons' Boltzmann equation with three-phonon, four-phonon and isotope scattering, and wave-like tunnelling between branches, on forces from r²SCAN", "program": "The DFT code, phono3py 4.13 and FourPhonon 1.3, with our own scripts for the force constants", "known_error": "In our test of r²SCAN near 300 K on 44 crystals that are bonded in three dimensions, it lay typically 13% above single crystals' measured values and 50% above polycrystals', and one in ten was off by a factor of 2."}, "notes": ["The conductivity is a mean over directions, for the perfect lattice as it is at 0 K, whether or not that survives to this temperature.", "The force constants were fitted to the forces in 108 randomly displaced supercells, with Born charges found by perturbation theory with r²SCAN.", "The strongest bonds set the cubic forces' share, which says little of a loosely held atom.", "The carriers' medians are weighted by the heat that each mode carries, and that of the free path needn't be the product of the other two. These medians follow whichever modes still carry the heat, so more scattering can raise them.", "Branches are counted from the lowest at each wavevector.", "The phonons' mesh has 1,445 wavevectors, and a listed mode's share of the heat is that of all its equivalent wavevectors together. The modes nearest Γ also stand for the longer waves that the mesh misses, so their shares, and those of the lowest frequencies, depend on the mesh. The four-phonon rates are sampled at random, so the lifetime and share of a mode that is scattered mostly that way can be far off.", "Tunnelling between branches is in the conductivity, and is left out of the shares of the heat and of the medians.", "The grains' walls are taken to scatter every phonon. The values by axis within one grain include tunnelling.", "The crystal is taken as perfectly ordered, and any mixing of its elements on one kind of site, as in a solid solution, would usually lower the conductivity, and greatly if their masses differ widely.", "An element's sites are numbered in the order in which the structure lists them.", "Wavevectors q are in the reciprocal axes of the conventional cell.", "The remaining notes are on the crystal's structure and ground state.", "r²SCAN puts Cu's and Ag's filled d levels too high, so such a compound's gap is typically 0.8 to 1.5 eV too narrow, and can close."], "caution": "Some of these results are doubtful; see the notes after them.", "values": {"conductivity_W_per_m_K": 13, "conductivity_by_axis_W_per_m_K": {"a": 11, "b": 11, "c": 17}, "isotopically_pure_conductivity_W_per_m_K": 13, "conductivity_in_100_nm_grains_W_per_m_K": 7.8, "conductivity_by_axis_within_one_100_nm_grain_W_per_m_K": {"a": 7.0, "b": 7.0, "c": 9.4}, "frequency_below_which_heat_is_carried_in_100_nm_grains_cm-1": {"50%": 99, "90%": 228}, "percent_of_heat_by_the_lowest_three_branches_in_100_nm_grains": 20, "lattice_thermal_diffusivity_mm2_per_s": 5.8, "isochoric_heat_capacity_MJ_per_m3_K": 2.2, "heat_carriers": {"median_free_path_nm": 56, "median_speed_km_per_s": 2.9, "median_lifetime_ps": 18, "percent_of_heat_capacity_that_carries_half_the_heat": 1.8}, "frequency_below_which_heat_is_carried_cm-1": {"50%": 74, "90%": 189}, "percent_of_heat_by_frequency_cm-1": {"0 to 25": 10, "25 to 50": 29, "50 to 75": 13, "75 to 100": 14, "100 to 125": 10, "125 to 150": 8, "150 to 175": 4, "175 to 200": 3, "200 to 225": 2, "225 to 250": 2, "over 250": 5}, "percent_of_heat_by_branch": {"1": 17, "2": 12, "3": 7, "4": 5, "5": 19, "6": 6, "7 to 24": 35}, "modes_that_carry_the_most_heat": [{"branch": 1, "at": "q = (1/17, 0, 0)", "equivalent_wavevectors": 6, "frequency_cm-1": 9, "speed_km_per_s": 1.4, "lifetime_ps": 620, "percent_of_heat": 2.5}, {"branch": 2, "at": "q = (1/17, 1/17, 1/5)", "equivalent_wavevectors": 12, "frequency_cm-1": 33, "speed_km_per_s": 3.4, "lifetime_ps": 71, "percent_of_heat": 2.4}, {"branch": 2, "at": "q = (1/17, 0, 1/5)", "equivalent_wavevectors": 6, "frequency_cm-1": 27, "speed_km_per_s": 2.9, "lifetime_ps": 160, "percent_of_heat": 2.3}, {"branch": 1, "at": "q = (2/17, 1/17, 1/5)", "equivalent_wavevectors": 12, "frequency_cm-1": 38, "speed_km_per_s": 3.2, "lifetime_ps": 66, "percent_of_heat": 1.7}, {"branch": 3, "at": "q = (1/17, 0, 0)", "equivalent_wavevectors": 6, "frequency_cm-1": 32, "speed_km_per_s": 4.1, "lifetime_ps": 44, "percent_of_heat": 1.5}, {"branch": 5, "at": "q = (1/17, 1/17, 2/5)", "equivalent_wavevectors": 12, "frequency_cm-1": 74, "speed_km_per_s": 4.7, "lifetime_ps": 26, "percent_of_heat": 1.4}, {"branch": 1, "at": "q = (2/17, 0, 1/5)", "equivalent_wavevectors": 6, "frequency_cm-1": 35, "speed_km_per_s": 3.8, "lifetime_ps": 74, "percent_of_heat": 1.4}, {"branch": 2, "at": "q = (0, 1/17, 1/5)", "equivalent_wavevectors": 6, "frequency_cm-1": 27, "speed_km_per_s": 2.9, "lifetime_ps": 88, "percent_of_heat": 1.3}], "heat_capacity_weighted_anharmonic_linewidth_percent_of_frequency": 2.1, "cubic_forces_at_classical_thermal_displacements_percent_of_harmonic": 20, "four_phonon_percent_of_heat_carrying_phonons_scattering": 18, "tunnelling_percent_of_conductivity": 1}, "structure": {"cell": {"a": 3.399, "c": 12.514}, "sites": [["Ag", "2d", "1/3", "2/3", 0.2523], ["Y", "1a", 0, 0, 0], ["In", "1b", 0, 0, 0.5], ["O", "2d", "1/3", "2/3", 0.0874], ["O", "2d", "1/3", "2/3", 0.4185]], "relaxed_in": "r²SCAN", "starting_structure": "a calculated one from the Open Quantum Materials Database"}, "ground_state": {"method": "r²SCAN", "program": "dft", "energy_above_hull_meV_per_atom": 20, "magnetic_order": "none"}, "notes_on_the_results": {"notes": ["The conductivity would be 35% higher without four-phonon scattering, and unchanged in the relaxation-time approximation. The rise without four-phonon scattering is more than those collisions' share suggests, partly since it rests on modes with little other scattering, which are sampled coarsely.", "Our own correction for the longest sound waves, which phono3py's mesh samples poorly, gives 7% of the conductivity.", "By the fitted force constants, the lowest optical mode at Γ is 30 cm⁻¹, moving the atoms mostly perpendicular to c, with 39% of its kinetic energy on In, 37% on Y and 23% on O (13% on O1 and 10% on O2); and the lowest mode of the waves that double the cell, at A, is 17 cm⁻¹, moving the atoms mostly perpendicular to c, with 55% of its kinetic energy on In, 30% on Ag and 15% on O (15% on O2). Under 40 cm⁻¹ the fit can be off by tens of cm⁻¹, and can hide a weak instability. A mode can be low because its atoms are heavy, so these shares needn't show which atom is held most loosely.", "A separate calculation of its harmonic spectrum, by frozen waves, found no imaginary mode at its own wavevectors."]}, "run_times": {"this_property": ["Drawing of randomly displaced supercells: 1 s on 4 vCPUs (AMD EPYC).", "r²SCAN single point, 80 runs: from 7 s (40 atoms, 12 k-points) to 18 s (40 atoms, 20 k-points) on 16 vCPUs, summing to 15 min.", "r²SCAN single point, 32 runs: from 12 s (24 atoms, 18 k-points) to 30 s (32 atoms, 15 k-points) on 4 vCPUs (AMD EPYC), summing to 10 min.", "r²SCAN DFPT permittivity and Born charges with their ground state (8 atoms, 144 k-points, further k-points of its own for the field's response): 15 s on 16 vCPUs (AMD EPYC).", "phono3py and FourPhonon, phonon Boltzmann transport with three-phonon scattering and randomly sampled four-phonon processes, after a fit of force constants to given forces (8 atoms, 1,445 three-phonon q-points): 8.4 min on 16 vCPUs (AMD EPYC).", "Together these used 7.1 vCPU-hours."]}}